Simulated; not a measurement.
{"formula": "V2WAl", "space_group": "P4/mmm", "property": "plasma frequency and Fermi velocity", "method": {"name": "r²SCAN", "program": "The DFT code and BoltzTraP2 26.3.1", "known_error": "In our tests on 28 metals, its plasma frequencies missed the measured ones by 13% in the median and were mostly too high, most of all in the magnets Fe and FeSn, at 1.7 and 2.6 times the measured."}, "notes": ["BoltzTraP2 interpolated the bands from 315 irreducible k-points. The sums over the Fermi surface are at 300 K, without spin–orbit coupling. The plasma frequency is Drude's, unscreened. All electrons are taken to have one mean free path λ, which isn't calculated. Correlations that make electrons heavier are left out.", "These are the figures of the magnetic order that is given, and can change much with that order.", "The remaining notes are on the crystal's structure and ground state.", "r²SCAN can give a metal moments that are too large, or that the real one lacks, and can choose the wrong order."], "structure": {"cell": {"a": 3.148, "c": 5.883}, "sites": [["V", "2g", 0, 0, 0.2432], ["W", "1c", 0.5, 0.5, 0], ["Al", "1d", 0.5, 0.5, 0.5]], "relaxed_in": "r²SCAN", "starting_structure": "a calculated one from the Alexandria database"}, "values": {"plasma_frequency_eV": 2.72, "rms_fermi_velocity_1e5_m_per_s": 2.71, "resistivity_times_mean_free_path_1e-16_ohm_m2": 19.1, "lowest_plasma_frequency_eV": 1.59, "highest_plasma_frequency_eV": 3.13, "resistivity_times_mean_free_path_along_best_axis_1e-16_ohm_m2": 14.9, "resistivity_times_mean_free_path_along_worst_axis_1e-16_ohm_m2": 43.2}, "ground_state": {"method": "r²SCAN", "program": "dft", "energy_above_hull_meV_per_atom": 59, "magnetic_order": "antiferromagnetic"}, "notes_on_the_results": {"notes": ["The plasma frequency is 3.13 eV in the ab plane and 1.59 along c, with a root mean square of 2.72. On their own k-mesh, these sums have 0.56 states per eV and atom at the Fermi level.", "The resistivity times λ is 14.9 × 10⁻¹⁶ Ω m² in the ab plane and 43.2 along c, with a harmonic mean of 19.1."]}, "run_times": {"this_property": ["r²SCAN single point with band energies, 3 runs (4 atoms, 3,584 k-points, spin-polarised): from 12 s (bands at 126 k-points) to 16 s (bands at 320 k-points) on 16 vCPUs (AMD EPYC), summing to 41 s.", "BoltzTraP2, band interpolation and Boltzmann transport, 2 runs (4 atoms, 8 bands): 4 s (126 irreducible k-points) and 5 s (315 irreducible k-points) on 4 vCPUs (AMD EPYC).", "Together these used 12 vCPU-minutes."]}}